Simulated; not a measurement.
{"formula": "FrLiAt2", "space_group": "P4/nmm", "property": "electric field gradients and quadrupole couplings", "method": {"name": "r²SCAN+rVV10", "program": "dft", "known_error": "In our tests on 74 crystals, 83 quadrupole couplings of various elements lay typically 10% from the measured ones, and within 25% four times in five, though small ones can be far off."}, "notes": ["The gradients are for atoms at rest. Vzz is the tensor's principal value of largest size. A coupling is the size of eQVzz/h, for the isotope's tabulated quadrupole moment Q (Stone, IAEA, INDC(NDS)-0833, 2021). A site's number counts its element's sites in the structure's order.", "Spin–orbit coupling is left out, which can move the gradients at and beside At. In our tests it moved some heavy elements' by next to nothing, and Bi's in Bi₂Se₃ by over half.", "We haven't compared a gradient at Fr, At1 and At2 with measurement, so the known error doesn't cover it.", "The remaining notes are on the crystal's structure and ground state.", "Nearly all the compounds of At and Fr from which the hull is built are copies of like elements' compounds, so a missing competing phase is likelier than usual.", "Spin–orbit coupling, left out unless a result names it, is strong in At. In our r²SCAN tests it raised four astatides' formation energies by 0.2 eV per At atom, lowered KAtF₄'s by as much, and narrowed the astatides' gaps by up to 0.9 eV.", "The gap in r²SCAN+rVV10 is typically 20 to 30% too narrow, by our tests.", "With spin–orbit coupling a gap in r²SCAN+rVV10 is usually too narrow, so it needn't be nearer the real one than the gap without."], "structure": {"origin_choice": 2, "cell": {"a": 5.745, "c": 10.852}, "sites": [["Fr", "2c", 0.25, 0.25, 0.2912], ["Li", "2c", 0.25, 0.25, 0.9111], ["At", "2a", 0.75, 0.25, 0], ["At", "2c", 0.25, 0.25, 0.654]], "relaxed_in": "r²SCAN+rVV10", "starting_structure": "a guess, made by putting other elements into another crystal's structure, with its cell estimated from like compounds, by learned potentials and a fit to DFT's volumes"}, "values": {"sites": {"Fr": {"Vzz_1e21_V_per_m2": 3.4, "asymmetry": 0.0}, "Li": {"Vzz_1e21_V_per_m2": -0.02, "asymmetry": 0.0, "Vzz_axis": "along c (towards a neighbouring At)", "isotope": "7Li", "quadrupole_coupling_size_MHz": 0.019, "highest_NQR_line_MHz": 0.009}, "At1": {"Vzz_1e21_V_per_m2": -5.41, "asymmetry": 0.0}, "At2": {"Vzz_1e21_V_per_m2": 13.3, "asymmetry": 0.0}}}, "ground_state": {"method": "r²SCAN+rVV10", "program": "dft", "energy_above_hull_meV_per_atom": 10, "magnetic_order": "none"}, "run_times": {"this_property": ["r²SCAN+rVV10 single point with electric field gradients (8 atoms, 100 k-points): 29 s on 4 vCPUs (Intel Xeon)."]}}